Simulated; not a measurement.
{"formula": "Y6Fe2Ga", "space_group": "Immm", "property": "altermagnetism and spin splitting", "method": {"name": "r²SCAN", "program": "dft", "known_error": "Its classing of a given order agreed with a second analysis for all 137 antiferromagnets in our tests, so it is as sure as the calculated order and structure."}, "notes": ["These values belong to the calculated collinear order, which may well not be the real one, and another order would have others.", "The remaining notes are on the crystal's structure and ground state.", "r²SCAN puts the magnetic metals Cr, Fe and Co too low in energy beside many of their compounds, so one that has been made can seem unstable, most of all where that element is among its competing phases.", "r²SCAN can give a metal moments that are too large, or that the real one lacks, and can choose the wrong order."], "structure": {"cell": {"a": 9.533, "b": 9.635, "c": 9.996}, "sites": [["Y", "8l", 0, 0.2993, 0.2362], ["Y", "8m", 0.2031, 0, 0.1819], ["Y", "8n", 0.2762, 0.3179, 0], ["Fe", "4g", 0, 0.12, 0], ["Fe", "4i", 0, 0, 0.3906], ["Ga", "2b", 0, 0.5, 0.5], ["Ga", "2d", 0.5, 0, 0.5]], "relaxed_in": "r²SCAN", "starting_structure": "a calculated one from the Alexandria database"}, "values": {"is_altermagnet": false, "largest_spin_moment_within_a_sphere_μB": 2.38}, "ground_state": {"method": "r²SCAN", "program": "dft", "energy_above_hull_meV_per_atom": 67, "magnetic_order": "antiferromagnetic"}, "notes_on_the_results": {"notes": ["In the calculated order, spins are parallel out to 4.07 Å, and opposed in all of the Fe1–Fe2 pairs at 6.11 Å and in none at 6.20 Å. An element's sites are numbered as they come in the structure. The real crystal's pattern can be another.", "It isn't an altermagnet, since a translation takes one spin's atoms to the other's, which makes the two spins' bands the same at every k-point. None of the orders that were searched is one."]}}